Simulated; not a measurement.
{"material": "amorphous Y₀.₆Al₀.₄O₁.₅ on SiGe", "family": "amorphous insulators on silicon, germanium and other cubic channels", "design": {"channel": "SiGe", "host": "Y", "guest": "Al", "share": 0.4, "nitrogen": 0}, "what": "band alignment of amorphous Y₀.₆Al₀.₄O₁.₅ and SiGe(001), as the mean of 10 stacks", "method": "A stack is periodic, with two abrupt interfaces on SiGe(001), and has no native oxide, interlayer, hydrogen or fixed charge. The insulator has just enough extra anions to take the electrons of the faces' cut bonds. The channel is an unstrained, ordered cell of eight atoms, and not a random alloy. The insulator was melted and quenched between the faces by the learned potential PET-MAD, with every mass set to 25 u, under restraints that keep the channel whole, its back bonds free of anions, the anions apart and the film unpolarised. Then r²SCAN relaxed it for up to about eight steps at one k-point, with the channel's inner planes held, and lined up the two sides by the potentials at their atoms. The insulator's edges are medians over 6 cells of the glass alone, which PET-MAD quenched and r²SCAN relaxed. They are from PBE0 with 1/ε∞ of exact exchange, in one snapshot of PET-MAD's zero-point and 300 K vibrations. The channel's edges are HSE06's at r²SCAN's lattice, with the valence edge raised as spin–orbit coupling raises r²SCAN's. The code is our DFT code, but for the channel's lattice and spin–orbit shift and the glass's ε∞, which are VASP's. The optical permittivity is from r²SCAN in VASP.", "check_against_measurements": {"summary": "This method failed its check, against internal photoemission from one group on 12 channels and photoemission from seven groups on silicon. Between channels, a change in the insulator's conduction edge over the channel's valence edge was 0.68 eV off (root mean square), where 0.5 was allowed and predicting no change gives 0.70. A change of insulator was 0.69 eV off for electrons, against 0.64, and 0.87 for holes, against 0.92. Without silica, both were about twice as far off as predicting no change. Against internal photoemission, the conduction edges of insulators other than silica lay 0.5 eV too low on silicon, on average, and 0.5 eV too high on germanium. Barriers for holes were 0.7 eV too high on average, and Al₂O₃'s and HfO₂'s on silicon 0.9 to 2.3 eV too high. Nine of the alloy channels weren't compared, SiGe among them. The channel's gap, which the barrier for electrons subtracts, is unchecked, as are the density, the permittivity and the bonds.", "properties": {}}, "caveats": ["The potential feels no long-range field, and it sets where the ions near the interface end up, and so the interface's dipole. Melting eight pairs again in r²SCAN moved their mean barriers by up to 0.7 eV, and the standard errors leave that out.", "A stack has a gap if r²SCAN gives it over 0.3 eV at its one k-point. The others are averaged in, and the mean is unsound if they are the majority.", "By our own rule, a cell is partly crystallised if its cations' strongest Bragg peak is over half a perfect crystal's. Glassy ones have 0.15 to 0.4 of it, and some lie between.", "The hybrid's gaps of these glasses can miss those of real films by about 2 eV either way. Silica's is 9.9 eV against a measured 8.9 (Afanas'ev and Stesmans, 2000)."], "percent_of_stacks_with_a_gap": 100.0, "channel_gap_ev": 0.881, "values": {"electron_barrier_ev": 2.081, "hole_barrier_ev": 3.243, "insulator_gap_ev": 6.204, "density_g_cm3": 4.285, "optical_permittivity": 3.353}, "standard_errors_of_sampling": {"electron_barrier_ev": 0.159, "hole_barrier_ev": 0.163, "insulator_gap_ev": 0.107, "density_g_cm3": 0.037, "optical_permittivity": 0.024}, "standard_deviation_between_stacks_ev": 0.443, "with_the_glass_edges_from": {"r2scan": {"electron_barrier_ev": 1.433, "hole_barrier_ev": 2.019}, "hse06": {"electron_barrier_ev": 1.68, "hole_barrier_ev": 2.78}, "dielectric_dependent_pbe0_at_rest": {"electron_barrier_ev": 2.163, "hole_barrier_ev": 3.491}}, "partly_crystallised_but_counted_with_the_rest": {"stacks": "0 of 10", "cells_of_the_glass": "0 of 6"}, "definitions": "The barrier for holes is the channel's valence edge less the insulator's, and that for electrons is the insulator's conduction edge less the channel's. By our own rule, the glass's valence edge passes over one filled level for every 20 anions, which in oxides usually puts it 0.2 to 0.7 eV under the highest, and with nitrogen can put it further. Its conduction edge passes over up to as many empty levels that are spread over fewer than ten atoms.", "run_times": ["r²SCAN and HSE06 on the channel's crystal in our DFT code (8 atoms): 40 s on 16 vCPUs (AMD EPYC).", "melt, quench and vibrations of the glass with PET-MAD, 6 runs (105 atoms): 1,989 to 2,184 s each on 4 vCPUs (AMD EPYC).", "r²SCAN relaxation of the glass in our DFT code, 6 runs (105 atoms): 94 to 702 s each on 16 vCPUs (AMD EPYC, Intel Xeon).", "levels of the glass in our DFT code, once with HSE06 and twice with dielectric-dependent PBE0, 6 runs (105 atoms): 182 to 399 s each on 16 vCPUs (AMD EPYC, Intel Xeon).", "melt and quench of the insulator on the channel with PET-MAD, 10 runs (229 atoms): 606 to 3,458 s each on 16 vCPUs (AMD EPYC, Intel Xeon).", "r²SCAN relaxation of the stack in our DFT code, 10 runs (229 atoms): 136 to 400 s each on 16 vCPUs (AMD EPYC, Intel Xeon)."]}